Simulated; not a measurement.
{"formula": "Mn2RuZnN", "space_group": "P4/mmm", "property": "Mössbauer parameters", "of": {"nucleus": "99Ru"}, "method": {"name": "r²SCAN", "program": "dft", "known_error": "In our tests its isomer shifts missed 11 measured ones by 0.06 mm/s on average, of a range of 1.9."}, "notes": ["The parameters are for atoms at rest. Velocities are for the γ ray of 89.4 keV. The coupling is eQVzz, for the excited level's tabulated quadrupole moment Q of +231 mb (Stone, IAEA, INDC(NDS)-0833, 2021).", "The hyperfine field rests on the calculated magnetic order, leaves out its orbital and dipolar parts, which can be as large, and isn't given as a value. In our tests on two oxides, with parallel spins, it was 0.9 and 2.9 times the measured one.", "The isomer shift is against Ru metal, from the density at the nucleus by a straight line that is fitted to the measured shifts of 11 sites. Four of those are complex ions, which we calculated in salts of our own choice. We haven't compared this nucleus's calculated couplings with measured ones.", "The gradients are those of the magnetic state, whose order, uneven filling of the orbitals or slight distortion can give a site a gradient or an asymmetry that the structure's symmetry forbids.", "The remaining notes are on the crystal's structure and ground state.", "r²SCAN can give a metal moments that are too large, or that the real one lacks, and can choose the wrong order.", "r²SCAN's large moments on Mn made several metals' volumes over 5% too large in our tests."], "structure": {"cell": {"a": 3.892, "c": 4.046}, "sites": [["Mn", "2e", 0, 0.5, 0.5], ["Ru", "1a", 0, 0, 0], ["Zn", "1c", 0.5, 0.5, 0], ["N", "1b", 0, 0, 0.5]], "relaxed_in": "r²SCAN", "starting_structure": "a calculated one from the Alexandria database"}, "values": {"sites": {"Ru": {"isomer_shift_mm_per_s": -0.54, "quadrupole_coupling_mm_per_s": -0.3, "Vzz_1e21_V_per_m2": -3.92, "asymmetry": 0, "Vzz_axis": "along c (towards a neighbouring N)", "contact_hyperfine_field_T": null}}}, "ground_state": {"method": "r²SCAN", "program": "dft", "energy_above_hull_meV_per_atom": 78, "magnetic_order": "antiferromagnetic"}, "notes_on_the_results": {"notes": ["At Ru the calculation gives a contact hyperfine field of zero.", "By Löwdin's projections, Ru's d orbitals hold 7.54 electrons, and dxy + dx²−y² − (dxz + dyz)/2 − dz² is +0.60, with z along the axis of Vzz. These counts move charge from anions to cations, so they compare only between sites with like neighbours, and to about 0.03 electron. A positive imbalance makes Vzz more positive, but uneven p orbitals, which aren't counted, often outweigh it."]}, "run_times": {"this_property": ["r²SCAN single point with electric field gradients, 2 runs (10 atoms, spin-polarised): 17 s (1,536 k-points) and 33 s (3,150 k-points) on 16 vCPUs (AMD EPYC).", "r²SCAN single point (10 atoms, 726 k-points, spin-polarised): 64 s on 4 vCPUs (Intel Xeon).", "Together these used 18 vCPU-minutes."]}}